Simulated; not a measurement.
{"formula": "MgPt9Zn2", "space_group": "P4/mmm", "property": "Bader charges", "method": {"name": "r²SCAN, with Bader's analysis of the density", "program": "our DFT code", "known_error": "In our tests on over 100 crystals, our DFT code's and VASP's mean charges of an element differed by 0.01 e in the median, and by about 0.3 e at most, in perchlorates, where our DFT code's match a calculation with all the electrons."}, "notes": ["Sites are numbered by element in the order of the structure's list, and are given only where an element's atoms differ by 0.05 e or more.", "A Bader charge is not an oxidation state: in a salt it's usually smaller, and in an alloy it also counts how the atoms share the space.", "Our own script averages the atoms' charges, and gives any maximum of the density on a bond between two like atoms of a non-metal or metalloid to those atoms.", "Electrons between the atoms, as in an electride, count as an atom's unless the density has a maximum there.", "The values leave out spin–orbit coupling."], "values": {"mean_charges_e": {"Mg": 1.67, "Pt": -0.36, "Zn": 0.81}, "charges_of_unlike_sites_e": {"Pt1": -0.56, "Pt2": -0.28, "Pt3": -0.27, "Pt4": -0.41}, "mean_basin_volumes_Å3": {"Mg": 4.9, "Pt": 17.2, "Zn": 9.7}}, "structure": {"cell": {"a": 3.907, "c": 11.716}, "sites": [["Mg", "1a", 0, 0, 0], ["Pt", "1c", 0.5, 0.5, 0], ["Pt", "2e", 0, 0.5, 0.5], ["Pt", "2h", 0.5, 0.5, 0.334], ["Pt", "4i", 0, 0.5, 0.1693], ["Zn", "2g", 0, 0, 0.3356]], "relaxed_in": "r²SCAN", "starting_structure": "a calculated one from the Alexandria database"}, "ground_state": {"method": "r²SCAN", "program": "our DFT code", "energy_above_hull_meV_per_atom": 0, "magnetic_order": "none"}, "run_times": {"this_property": ["Our DFT code, r²SCAN single point with Bader charges (12 atoms, 486 k-points): 41 s on 4 vCPUs (AMD EPYC)."]}}